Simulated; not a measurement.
{"formula": "AgGeSbO5", "space_group": "C2/c", "property": "point defect", "of": {"defect": "Al on Ge's site"}, "method": {"name": "HSE06 supercell at one k-point, with the atoms held where r²SCAN left them after a search in PBEsol, and corrected for its size", "program": "VASP 6.6.1, with our DFT code for the band gap and the permittivities, and pydefect 0.10.1 for the correction", "known_error": "Only two deep acceptors' levels were checked, which were 0.06 and 0.13 eV deeper than measured; it binds localised holes less deeply than our study in r²SCAN, by up to 2 eV in the widest gaps."}, "notes": ["Charges from +1 to −1 were calculated, in a supercell of 80 atoms whose images lie 10.3 Å apart. There, at one mean-value k-point, away from Γ, VASP relaxed eight defect structures with PBEsol, and then, with r²SCAN, the best at each charge that the defect held. A relaxation stops, often at its first step in the second functional, once it is predicted to gain under 4 meV more in the first or 8 meV in the second, and that gain is counted. One that runs out of steps may have up to 50 meV left. The size correction (after Kumagai and Oba) uses a static permittivity of 9.2 to 12.0 by axis.", "Only the nearest neighbours are listed, so longer bonds may be left out.", "The remaining notes are on the crystal's structure and ground state.", "r²SCAN puts Cu's and Ag's filled d levels too high, so such a compound's gap is typically 0.8 to 1.5 eV too narrow, and can close."], "caution": "Some of these results are doubtful; see the notes after them.", "structure": {"cell": {"a": 6.84, "b": 8.999, "c": 7.301, "beta": 115.1}, "sites": [["Ag", "4e", 0, 0.3361, 0.25], ["Ge", "4e", 0, 0.6876, 0.25], ["Sb", "4a", 0, 0, 0], ["O", "4e", 0, 0.0754, 0.25], ["O", "8f", 0.1061, 0.2003, 0.6164], ["O", "8f", 0.1964, 0.4319, 0.9195]], "relaxed_in": "r²SCAN", "starting_structure": "a calculated one from the Alexandria database"}, "values": {"host_band_gap_eV": 2.1, "stable_charges": [0, -1], "further_charges_may_be_stable": true, "transition_levels": [{"charges": "0/-1", "above_valence_band_eV": null, "below_conduction_band_eV": null}]}, "ground_state": {"method": "r²SCAN", "program": "our DFT code", "energy_above_hull_meV_per_atom": 17, "magnetic_order": "none"}, "notes_on_the_results": {"notes": ["VASP then ran HSE06 on two of the defect's structures and on the perfect cell, with the atoms held. Those are the states that were stable in r²SCAN or might become so, and the hybrid hasn't tested any other charge. The valence-band top is the perfect cell's highest level, moved by r²SCAN's step from its k-point to the true top, and the gap of 2.1 eV is HSE06's by our DFT code. These values leave out spin–orbit coupling, which narrows the ground state's gap by 0.05 eV.", "As the Fermi level rises through the gap, the defect's charge goes from 0 to −1. (0/−1) isn't settled: at a charge of 0, the study in r²SCAN, with self-interaction taken out, traps its hole, and the hybrid binds it less than that study does, and by under 0.6 eV if at all, on a structure from that study. It isn't known whether the defect can turn positive.", "Counting from the valence-band top, the study from r²SCAN's energies, in the same gap, has (0/−1) at 1.12 eV. That study's energy at a charge of 0 isn't plain r²SCAN's, whose self-interaction tends to spread a carrier. The trapped hole's energy is taken from its orbital, as calculated in the same structure without that carrier.", "At a charge of −1, it has 4 O at 1.75 Å, where Ge had 4 O at 1.76 Å.", "With self-interaction taken out, the study in r²SCAN traps a hole 1.12 eV from the valence-band top, at a charge of 0. Methods can differ by half an eV or more on such a carrier, even on one structure.", "These further numbers aren't settled. A state at a charge of 0 isn't counted, since a carrier is bound less than in r²SCAN with its self-interaction taken out. If it is counted, then by HSE06's own states, at 0 and −1, (0/−1) lies 0.46 eV above the valence-band top.", "No starting structure put a second hole into the first one's distortion, so a state with two may lie lower than any here, which would deepen its level or add one."]}, "run_times": {"this_property": ["Our DFT code, r²SCAN single point (16 atoms, 48 k-points): 9 s on 4 vCPUs (Intel Xeon).", "Our DFT code, HSE06 single point with band energies (16 atoms, 84 k-points, bands at 2 k-points): 87 s on 16 vCPUs (AMD EPYC).", "Our DFT code, r²SCAN single point with band energies (16 atoms, 100 k-points, bands at 4 k-points): 13 s on 4 vCPUs (Intel Xeon).", "Our DFT code, r²SCAN DFPT Γ-point phonons, permittivity and Born charges with their ground state (16 atoms, 120 k-points, further k-points of its own for the field's response): 1.9 min on 16 vCPUs (AMD EPYC).", "pydefect, finite-size charge corrections, 14 runs: 2 to 3 s each on 4 vCPUs (AMD EPYC), summing to 36 s.", "Its runs, timed or not, include those on the perfect crystal, and the semilocal search for the defect's structures."]}}